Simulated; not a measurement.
{"formula": "Zr2FeGe", "space_group": "P2_1/m", "property": "altermagnetism and spin splitting", "method": {"name": "r²SCAN", "program": "dft", "known_error": "Its classing of a given order agreed with a second analysis for all 137 antiferromagnets in our tests, so it is as sure as the calculated order and structure."}, "notes": ["The remaining notes are on the crystal's structure and ground state.", "r²SCAN puts the magnetic metals Cr, Fe and Co too low in energy beside many of their compounds, so one that has been made can seem unstable, most of all where that element is among its competing phases.", "r²SCAN can give a metal moments that are too large, or that the real one lacks, and can choose the wrong order."], "structure": {"cell": {"a": 5.481, "b": 3.973, "c": 7.102, "beta": 109.35}, "sites": [["Zr", "2e", 0.2052, 0.25, 0.4381], ["Zr", "2e", 0.2108, 0.25, 0.914], ["Fe", "2e", 0.6594, 0.25, 0.286], ["Ge", "2e", 0.6539, 0.25, 0.7896]], "relaxed_in": "r²SCAN", "starting_structure": "a guess, made by putting other elements into a known structure and scaling its cell"}, "values": {"is_altermagnet": false, "largest_spin_moment_within_a_sphere_μB": 2.28}, "ground_state": {"method": "r²SCAN", "program": "dft", "energy_above_hull_meV_per_atom": 150, "magnetic_order": "antiferromagnetic"}, "notes_on_the_results": {"notes": ["In the calculated order, spins are parallel out to 3.97 Å, and opposed in all of the Fe–Fe pairs at 4.34 Å and in all at 4.43 Å. The real crystal's pattern can be another.", "It isn't an altermagnet, since an inversion takes one spin's atoms to the other's, which makes the two spins' bands the same at every k-point. None of the orders that were searched is one."]}}